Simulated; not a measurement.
{"formula": "TlAlF4", "space_group": "P4/mmm", "property": "elastic stiffness", "method": {"name": "r²SCAN, from the stresses under strains of about 1% with the atoms relaxed, at 0 K", "program": "dft", "known_error": "In our tests of r²SCAN on semiconductors and insulators without moments, the bulk modulus was typically 6% from the measured one (167 crystals), and the shear modulus 4%, mostly too high (57)."}, "notes": ["The constants are the independent ones, in Voigt's notation, with x along a and y in the plane of a and b.", "The first three moduli are a polycrystal's, as Hill's means of Reuss's and Voigt's bounds, and they give the sound speeds and the Debye temperature. The hydrostatic bulk modulus is a single crystal's, in the limit of zero pressure. The minimum conductivity is Cahill's estimate of what vibrations alone would carry in the same solid fully disordered, at high temperature, and isn't the crystal's.", "An elastically stable crystal can still have unstable vibrations.", "The values leave out spin–orbit coupling.", "The remaining notes are on the crystal's structure and ground state.", "A real form can lie above another if it is made at high pressure or temperature. DFT can also misrank two forms, as r²SCAN puts rutile above anatase, and hcp Co above bcc.", "Without spin–orbit coupling, the gap in r²SCAN of a halide of Tl or Pb is typically about 10% too narrow.", "With spin–orbit coupling a gap in r²SCAN is usually too narrow, so it needn't be nearer the real one than the gap without."], "caution": "Some of these results are doubtful; see the notes after them.", "structure": {"cell": {"a": 3.645, "c": 6.317}, "sites": [["Tl", "1a", 0, 0, 0], ["Al", "1d", 0.5, 0.5, 0.5], ["F", "2e", 0, 0.5, 0.5], ["F", "2h", 0.5, 0.5, 0.2195]], "relaxed_in": "r²SCAN", "starting_structure": "a calculated one from the Materials Project"}, "values": {"bulk_modulus_GPa": 69.2, "shear_modulus_GPa": 32.1, "young_modulus_GPa": 83.5, "poisson_ratio": 0.3, "elastically_stable": true, "elastic_constants_GPa": {"C11": 178, "C12": 34.8, "C13": 33.9, "C33": 91.0, "C44": 17.0, "C66": 36.8}, "density_g_per_cm3": 6.08, "hydrostatic_bulk_modulus_GPa": 65.9, "bulk_modulus_bounds_GPa": [65.9, 72.5], "shear_modulus_bounds_GPa": [27.1, 37.1], "universal_anisotropy_index": 1.9, "bulk_over_shear_modulus": 2.15, "young_moduli_along_x_y_z_GPa": [162, 162, 80.2], "linear_compressibilities_along_x_y_z_per_TPa": [3.35, 3.35, 8.5], "longitudinal_sound_speed_km_per_s": 4.29, "transverse_sound_speed_km_per_s": 2.3, "mean_sound_speed_km_per_s": 2.57, "debye_temperature_K": 317, "minimum_lattice_thermal_conductivity_W_per_m_K": 0.85}, "measured": ["Measured: density 6.09 g/cm³ (tetragonal)."], "ground_state": {"method": "r²SCAN", "program": "dft", "energy_above_hull_meV_per_atom": 7, "magnetic_order": "none"}, "notes_on_the_results": {"notes": ["The crystal is so anisotropic that its polycrystal's shear modulus, and what follows from that, is only a rough guide.", "The remaining notes are on the crystal's structure and ground state.", "The crystal lies 7 meV per atom above another structure of this formula, one from the Materials Project in space group C2/c."]}, "run_times": {"this_property": ["r²SCAN relaxation in a fixed cell for the elastic constants, 5 runs (6 atoms, 192 k-points): from 6 s (1 step) to 13 s (3 steps) on 4 vCPUs (AMD EPYC), summing to 54 s."]}}